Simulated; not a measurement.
{"formula": "Sr2Zn5Si", "space_group": "Cmcm", "property": "magnetic ground state among collinear orders", "method": {"name": "r²SCAN", "program": "dft", "known_error": "On metals with no moment on V to Ni or in an f shell in our tests, it told rightly whether a magnet has a net moment or is an antiferromagnet in 4 of 7, gave moments to 7 of 18 that have no magnetic order, and made weak magnets' moments several times too large. Its competing phases and elements may have used any of our builds. Put on one zero, their energies agreed within 0.13 meV per atom in nine of ten, but about one magnetic run in fifty ended in another state."}, "notes": ["This is the lowest state found from two collinear starts."], "caution": "Some of these results are doubtful; see the notes after them.", "values": {"magnetic_order": "ferromagnetic", "kind_of_order_is_decided_in_this_method": false, "net_moment_μB_per_formula_unit": 0.36, "magnetisation_T": 0.025, "spin_polarisation_at_fermi_level_percent": -1}, "structure": {"cell": {"a": 4.593, "b": 16.314, "c": 8.945}, "sites": [["Sr", "4a", 0, 0, 0], ["Sr", "4c", 0, 0.2047, 0.25], ["Zn", "4c", 0, 0.4088, 0.25], ["Zn", "8f", 0, 0.1848, 0.6086], ["Zn", "8f", 0, 0.3505, 0.5184], ["Si", "4c", 0, 0.5622, 0.25]], "relaxed_in": "r²SCAN", "starting_structure": "a calculated one from the Alexandria database"}, "ground_state": {"method": "r²SCAN", "program": "dft", "energy_above_hull_meV_per_atom": 72}, "notes_on_the_results": {"notes": ["The polarisation is averaged over about 0.1 eV, and is negative since it favours the minority spin.", "The magnetic order is undecided, since no order with opposed spins was tried. The values are for parallel spins. The moment lies between the atoms. DFT often gives a metal weak moments that the real one lacks, so this one's may not be real."]}}